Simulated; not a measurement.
{"formula": "Ta2Mo", "space_group": "P4/mmm", "property": "orbital make-up of the electronic states", "method": {"name": "r²SCAN, with Löwdin's projections of the states", "program": "our DFT code", "known_error": "In our tests on 61 crystals, our DFT code and VASP agreed within 0.05 eV on a centre and 1 point on a share nine times in ten, but another choice of orbitals often changes a share by 10 to 60% of itself, and typically moves a centre by 0.1 eV, or by 0.3 for an early metal's d and 0.7 for a metal's p."}, "notes": ["Our DFT code projects the states on free atoms' orbitals, made orthogonal by Löwdin's method, and our own script averages over energy, so counts and shares are approximate.", "A shell's centre is the mean energy of the middle 80% of its filled states, over all its element's atoms, and its marks are the means around their 10% and 90% points. Its count includes its share of the bonds, so a formally empty shell has one too.", "Energies are from the Fermi level, and states are counted down to −17 eV. A shell may have gaps between its marks, so its centre is a mean and needn't be a level. Weight in a distant band can pull a mark far out, and the centre too.", "Densities of states are of both spins, and are converged to about 5%, except beside narrow peaks and in dips. Those at the Fermi level are averaged over about 0.1 eV, so beside a steep edge they take in its tail.", "The rest of the states lies in shells that aren't named, such as most elements' outer s, or in no orbital, as between the atoms. Most metals' empty p shells aren't projected on, so their neighbours' counts and shares take in part of that weight.", "These states are calculated without spin–orbit coupling, which would split Ta 5d."], "caution": "The crystal's structure or ground state is in some doubt; see the notes after the results.", "values": {"filled_shells": {"Ta 5d": {"electrons_per_atom": 3.9, "centre_eV": -1.91, "lower_mark_eV": -3.9, "upper_mark_eV": -0.4}, "Mo 4d": {"electrons_per_atom": 5.3, "centre_eV": -1.96, "lower_mark_eV": -3.9, "upper_mark_eV": -0.5}}, "states_at_the_fermi_level_per_eV_per_atom": 0.86, "mean_states_per_eV_per_atom_in_ranges_from_the_fermi_level": {"−1.5 to 0 eV": 1.32, "−0.3 to 0 eV": 1.06, "0 to 0.3 eV": 0.75, "0 to 1.5 eV": 0.48}, "shares_at_the_fermi_level_percent": {"Ta 5d": 55, "Mo 4d": 30, "the rest": 15}, "states_at_the_fermi_level_per_eV_per_atom_of_its_element": {"Ta 5d": 0.71, "Mo 4d": 0.76}}, "structure": {"cell": {"a": 3.229, "c": 9.851}, "sites": [["Ta", "1a", 0, 0, 0], ["Ta", "1d", 0.5, 0.5, 0.5], ["Ta", "2g", 0, 0, 0.3226], ["Mo", "2h", 0.5, 0.5, 0.1652]], "relaxed_in": "r²SCAN", "starting_structure": "a calculated one from the Alexandria database"}, "ground_state": {"method": "r²SCAN", "program": "our DFT code", "energy_above_hull_meV_per_atom": 19, "magnetic_order": "none"}, "notes_on_the_results": {"notes": ["Within 1.5 eV of the Fermi level the density of states, per eV and atom and averaged over about 0.1 eV, is highest (1.69) at −0.55 eV. It stays above half of that from −2.18 to +0.08 eV, which reaches beyond those 1.5 eV. Within 1.5 eV of the Fermi level it is lowest (0.32) at +0.75 eV.", "The remaining notes are on the crystal's structure and ground state.", "The crystal lies 19 meV per atom above another structure of this formula, one from Alexandria in space group I4/mmm."]}, "run_times": {"this_property": ["Our DFT code, r²SCAN single point with density of states (6 atoms, 484 k-points, 2,800-point k-mesh for the density of states): 47 s on 4 vCPUs (Intel Xeon)."]}}